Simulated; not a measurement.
{"series": "Permittivity and gap: anatase TiO₂ with 1 Y for Ti in 16 formula units, made neutral, in the lowest arrangement found, stress-free", "what_changes": "what makes it neutral", "about": "These values are gathered from the members' own records, and the series may have further members that aren't given here. A pair of members is compared in the methods that have both. The methods disagree on it if two put it in opposite orders, each by more than any stated margin, and it's otherwise too close to tell if one is within that margin. Signs are counted likewise. A percentage is null where the mean size is within the margin. Agreement between methods doesn't show that they're right.", "quantities": [{"quantity": "1000 over the mean static permittivity", "methods_and_checks": ["DFT in VASP at 0 K, in small ordered cells, from structures that the learned potential PET-MAD proposed. Each functional has its own relaxations. A ferroelectric cell's permittivity is that of one frozen domain. So a dopant or strain that makes it more polar can lower it here, and yet raise it at room temperature, by bringing the Curie point nearer. No such permittivity has a check against measurements. Of the checks against measurements that bear on such cells, r²SCAN+rVV10 passed 1 and missed 3, as the members' records say. It missed the check of changes with doping and alloying. A doped cell is one arrangement in one shape of cell, either of which can decide the sign of a change."], "members": [{"member": "1 Cl for O", "note": "By formal charges, its ions' shifts give a polarisation in µC/cm² of 3.8 in r²SCAN+rVV10, 3.6 in PBEsol and 3.6 in the LDA. In the LDA a direction is too flat to resolve, so the value may be as low as 0. Its own record lists a doubt.", "r²SCAN+rVV10": 20.0, "PBEsol": 17.9, "LDA": 16.6}, {"member": "1 F for O", "note": "By formal charges, its ions' shifts give a polarisation in µC/cm² of 2.2 in r²SCAN+rVV10, 2.3 in PBEsol and 2.2 in the LDA. Its own record lists a doubt.", "r²SCAN+rVV10": 21.2, "PBEsol": 19.7, "LDA": 16.9}, {"member": "1 P for Ti", "note": "As the cell repeats, its added Y and P atoms form endless rows of sites under 4 Å apart. By formal charges, its ions' shifts give a polarisation in µC/cm² of 6.3 in r²SCAN+rVV10, 5.8 in PBEsol and 6.3 in the LDA. Its own record lists a doubt.", "r²SCAN+rVV10": 18.1, "PBEsol": 17.8, "LDA": 22.9}, {"member": "1 Sb for Ti", "note": "By formal charges, its ions' shifts give a polarisation in µC/cm² of 1.8 in r²SCAN+rVV10, 1.9 in PBEsol and 1.3 in the LDA. Its own record lists a doubt.", "r²SCAN+rVV10": 22.4, "PBEsol": 20.9, "LDA": 17.9}, {"member": "1 Ta for Ti", "note": "By formal charges, its ions' shifts give a polarisation in µC/cm² of 2.3 in r²SCAN+rVV10, 2.5 in PBEsol and 2.5 in the LDA. Its own record lists a doubt.", "r²SCAN+rVV10": 21.3, "PBEsol": 19.8, "LDA": 16.3}, {"member": "1 V for Ti", "note": "By formal charges, its ions' shifts give a polarisation in µC/cm² of 6.5 in r²SCAN+rVV10, 6.7 in PBEsol and 6.5 in the LDA. Its own record lists a doubt.", "r²SCAN+rVV10": 22.9, "PBEsol": 21.9, "LDA": 15.5}, {"member": "1 interstitial H", "note": "By formal charges, its ions' shifts give a polarisation in µC/cm² of 0.2 in r²SCAN+rVV10, 0.7 in PBEsol and 1.1 in the LDA. In the LDA a direction is too flat to resolve, so the value may be as low as 0. Its own record lists a doubt.", "r²SCAN+rVV10": 22.3, "PBEsol": 20.6, "LDA": 19.9}, {"member": "1 interstitial Li", "note": "By formal charges, its ions' shifts give a polarisation in µC/cm² of 2.6 in r²SCAN+rVV10, 2.8 in PBEsol and 2 in the LDA. Its own record lists a doubt.", "r²SCAN+rVV10": 20.4, "PBEsol": 18.9, "LDA": 18.0}], "agreement": {"margin": 0.4, "all methods": {"on_each_member's_sign": {"agree": 8, "disagree": 0}, "on_each_pair's_order": {"agree": 7, "disagree": 15, "too_close_to_tell": 6}}, "PBEsol against r²SCAN+rVV10": {"on_each_member's_sign": {"agree": 8, "disagree": 0}, "on_each_pair's_order": {"agree": 24, "disagree": 0, "too_close_to_tell": 4}, "mean_difference": -1.39, "mean_absolute_difference_as_percent_of_the_mean_size": 6.6, "mean_absolute_difference_in_changes_between_members_as_percent_of_their_mean_size": 31.3}, "LDA against r²SCAN+rVV10": {"on_each_member's_sign": {"agree": 8, "disagree": 0}, "on_each_pair's_order": {"agree": 7, "disagree": 15, "too_close_to_tell": 6}, "mean_difference": -3.08, "mean_absolute_difference_as_percent_of_the_mean_size": 20.3, "mean_absolute_difference_in_changes_between_members_as_percent_of_their_mean_size": 205.4}}}, {"quantity": "the permittivity between fields of ±1 MV/cm along the most polarisable axis", "methods_and_checks": ["DFT in VASP at 0 K, in small ordered cells, from structures that the learned potential PET-MAD proposed. Each functional has its own relaxations. Of the checks against measurements that bear on such cells, r²SCAN+rVV10 passed none and missed 1, as the members' records say. A doped cell is one arrangement in one shape of cell, either of which can decide the sign of a change."], "members": [{"member": "1 Cl for O", "note": "Its own record lists a doubt.", "r²SCAN+rVV10": 70.7, "PBEsol": 79.1, "LDA": 65.8}, {"member": "1 F for O", "note": "The field switches it in r²SCAN+rVV10 and PBEsol. Its own record lists a doubt.", "r²SCAN+rVV10": 88.7, "PBEsol": 96.0, "LDA": 77.0}, {"member": "1 P for Ti", "note": "As the cell repeats, its added Y and P atoms form endless rows of sites under 4 Å apart. Its own record lists a doubt.", "r²SCAN+rVV10": 60.7, "PBEsol": 61.5, "LDA": 53.6}, {"member": "1 Sb for Ti", "note": "The field switches it in r²SCAN+rVV10 and PBEsol. Its own record lists a doubt.", "r²SCAN+rVV10": 77.0, "PBEsol": 82.2, "LDA": 69.4}, {"member": "1 Ta for Ti", "note": "The field switches it in r²SCAN+rVV10 and PBEsol. Its own record lists a doubt.", "r²SCAN+rVV10": 79.8, "PBEsol": 85.3, "LDA": 68.6}, {"member": "1 V for Ti", "note": "The field switches it in every functional. Its own record lists a doubt.", "r²SCAN+rVV10": 79.9, "PBEsol": 84.2, "LDA": 102.0}, {"member": "1 interstitial H", "note": "Its own record lists a doubt.", "r²SCAN+rVV10": 53.7, "PBEsol": 59.4, "LDA": 52.1}, {"member": "1 interstitial Li", "note": "The field switches it in every functional. Its own record lists a doubt.", "r²SCAN+rVV10": 93.7, "PBEsol": 102.0, "LDA": 83.9}], "agreement": {"margin": 2.5, "all methods": {"on_each_member's_sign": {"agree": 8, "disagree": 0}, "on_each_pair's_order": {"agree": 22, "disagree": 2, "too_close_to_tell": 4}}, "PBEsol against r²SCAN+rVV10": {"on_each_member's_sign": {"agree": 8, "disagree": 0}, "on_each_pair's_order": {"agree": 25, "disagree": 0, "too_close_to_tell": 3}, "mean_difference": 5.69, "mean_absolute_difference_as_percent_of_the_mean_size": 7.5, "mean_absolute_difference_in_changes_between_members_as_percent_of_their_mean_size": 17.7}, "LDA against r²SCAN+rVV10": {"on_each_member's_sign": {"agree": 8, "disagree": 0}, "on_each_pair's_order": {"agree": 23, "disagree": 2, "too_close_to_tell": 3}, "mean_difference": -3.98, "mean_absolute_difference_as_percent_of_the_mean_size": 12.6, "mean_absolute_difference_in_changes_between_members_as_percent_of_their_mean_size": 66.6}}}, {"quantity": "the gap, in eV", "methods_and_checks": ["DFT in VASP at 0 K, in small ordered cells, from structures that the learned potential PET-MAD proposed. Each functional has its own relaxations, but for the hybrids and any G₀W₀, which are on the r²SCAN+rVV10 structures. Of the checks against measurements that bear on such cells, HSE06 passed 1 and missed none, as the members' records say. A doped cell is one arrangement in one shape of cell, either of which can decide the sign of a change."], "members": [{"member": "1 Cl for O", "note": "Its own record lists a doubt.", "r²SCAN+rVV10": 2.6, "PBEsol": 2.2, "LDA": 2.17, "HSE06": 3.75, "dielectric-dependent hybrid": 3.65}, {"member": "1 F for O", "note": "Its own record lists a doubt.", "r²SCAN+rVV10": 2.55, "PBEsol": 2.16, "LDA": 2.13, "HSE06": 3.71, "dielectric-dependent hybrid": 3.61}, {"member": "1 P for Ti", "note": "As the cell repeats, its added Y and P atoms form endless rows of sites under 4 Å apart. Its own record lists a doubt.", "r²SCAN+rVV10": 2.51, "PBEsol": 2.13, "LDA": 2.1, "HSE06": 3.65, "dielectric-dependent hybrid": 3.62}, {"member": "1 Sb for Ti", "note": "Its own record lists a doubt.", "r²SCAN+rVV10": 2.58, "PBEsol": 2.19, "LDA": 2.15, "HSE06": 3.73, "dielectric-dependent hybrid": 3.66}, {"member": "1 Ta for Ti", "note": "Its own record lists a doubt.", "r²SCAN+rVV10": 2.55, "PBEsol": 2.17, "LDA": 2.13, "HSE06": 3.7, "dielectric-dependent hybrid": 3.61}, {"member": "1 V for Ti", "note": "Its own record lists a doubt.", "r²SCAN+rVV10": 2.26, "PBEsol": 2.0, "LDA": 1.96, "HSE06": 3.49, "dielectric-dependent hybrid": 3.39}, {"member": "1 interstitial H", "note": "Its own record lists a doubt.", "r²SCAN+rVV10": 2.57, "PBEsol": 2.19, "LDA": 2.17, "HSE06": 3.72, "dielectric-dependent hybrid": 3.62}, {"member": "1 interstitial Li", "note": "Its own record lists a doubt.", "r²SCAN+rVV10": 2.45, "PBEsol": 2.07, "LDA": 2.02, "HSE06": 3.59, "dielectric-dependent hybrid": 3.49}], "agreement": {"margin": 0.02, "all methods": {"on_each_member's_sign": {"agree": 8, "disagree": 0}, "on_each_pair's_order": {"agree": 17, "disagree": 0, "too_close_to_tell": 11}}, "PBEsol against r²SCAN+rVV10": {"on_each_member's_sign": {"agree": 8, "disagree": 0}, "on_each_pair's_order": {"agree": 21, "disagree": 0, "too_close_to_tell": 7}, "mean_difference": -0.37, "mean_absolute_difference_as_percent_of_the_mean_size": 14.7, "mean_absolute_difference_in_changes_between_members_as_percent_of_their_mean_size": 33.0}, "LDA against r²SCAN+rVV10": {"on_each_member's_sign": {"agree": 8, "disagree": 0}, "on_each_pair's_order": {"agree": 20, "disagree": 0, "too_close_to_tell": 8}, "mean_difference": -0.405, "mean_absolute_difference_as_percent_of_the_mean_size": 16.1, "mean_absolute_difference_in_changes_between_members_as_percent_of_their_mean_size": 34.9}, "HSE06 against r²SCAN+rVV10": {"on_each_member's_sign": {"agree": 8, "disagree": 0}, "on_each_pair's_order": {"agree": 22, "disagree": 0, "too_close_to_tell": 6}, "mean_difference": 1.16, "mean_absolute_difference_as_percent_of_the_mean_size": 46.2, "mean_absolute_difference_in_changes_between_members_as_percent_of_their_mean_size": 22.7}, "dielectric-dependent hybrid against r²SCAN+rVV10": {"on_each_member's_sign": {"agree": 8, "disagree": 0}, "on_each_pair's_order": {"agree": 20, "disagree": 0, "too_close_to_tell": 8}, "mean_difference": 1.07, "mean_absolute_difference_as_percent_of_the_mean_size": 42.8, "mean_absolute_difference_in_changes_between_members_as_percent_of_their_mean_size": 31.8}}}]}